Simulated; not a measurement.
{"reaction": "SbI3 + HF → SbFI2 + HI", "what": "Exchange of I in antimony triiodide with HF, in the gas", "about": "Each species is calculated as one uncharged molecule in vacuum, in its lowest form found, whatever its form in a real solid, liquid or vapour. Molecules are chosen to fill series, and some have never been made.", "series": ["Exchange of I in MI3 with HF, in the gas", "Exchange of X in SbX3 with HF, in the gas", "Exchange of I in SbI3 with a co-reactant, in the gas"], "method": {"program": "The DFT code, in Gaussian basis sets, with all electrons and scalar relativity (X2C).", "structures": "Shapes, conformers and spins were searched with the learned potential OrbMol-v2. The lowest few of each spin were then relaxed in PBE0-D3(BJ), which also gave the harmonic vibrations. That used x2c-TZVPPall on C and H, and the energies' basis on other atoms.", "energies": "Single points on those structures, each with a search for lower electronic states, in x2c-TZVPPall (quadruple zeta from K on) with added diffuse functions, and with no counterpoise correction. Open shells are unrestricted, and so is a singlet where that lowers it. Each species has the spin that is lowest in ωB97M-V, which is the main method. ωB97M(2) is a double hybrid.", "CCSD(T)": "On restricted Hartree–Fock orbitals, in x2c-TZVPPall, plus MP2's change on going to x2c-QZVPPall with added diffuse functions. Hf to Hg instead have cc-pwCVTZ-PP and cc-pwCVQZ-PP, with core potentials. The valence is correlated, with any shells just under it, and the rest is frozen. It isn't extrapolated to a complete basis.", "thermal_terms": "An ideal gas at 1 bar, of rigid rotors with PBE0-D3(BJ)'s unscaled harmonic vibrations. The entropy of modes under about 100 cm⁻¹ is damped by Grimme's formula. Only one conformer counts, so entropies and free energies of floppy molecules are rough. All the methods share these terms, and the spin–orbit shift.", "charges_and_bond_orders": "Intrinsic charges and spin populations come from the DFT code's own form of intrinsic atomic orbitals, and bond orders are Wiberg–Mayer indices in similar orbitals.", "spin_orbit_coupling": "Its shift is that of self-consistent two-component PBE0, in a triple-zeta basis with spin–orbit core potentials on heavy atoms. A light degenerate radical has its first-order lowering instead, and a free F, Cl or Br atom has its hydride's shift plus that lowering (an atom's from the DFT code's built-in PBE atom)."}, "check_against_measurements": "This reaction counts as unchecked, as the check had too few cases like it. On 30 measured exchange enthalpies (nearly all the mean, per ligand, of replacing all of a centre's halides, methyls or hydrides with HF or water), ωB97M-V is off by a mean of 5 kJ/mol (11%), and passes the marks that were set beforehand.", "check_of_the_search": "Of 139 random reactions that were searched again, with 2.5 times the effort and other random starts, 0 of 263 species and 2 of 32 saddles came out over 4 kJ/mol lower. The largest fall in a barrier was 41 kJ/mol (13%). The reaction enthalpies moved by a mean of 0.1 kJ/mol (0.04%). That leaves out 1 whose repeat hadn't ended.", "products_less_reactants": {"enthalpy_at_298_K_kJ_per_mol": {"ωB97M-V": 34.0, "PBE0-D3(BJ)": 50.5, "r²SCAN-D4": 33.6, "ωB97M(2)": 39.6, "CCSD(T)": 46.5}, "agreement": "The 5 values agree on its sign. They span 17 kJ/mol, or 50% of ωB97M-V's.", "its_parts_kJ_per_mol": {"ωB97M-V electronic energy": 41.1, "spin–orbit shift": 2.1, "PBE0-D3(BJ) zero-point energy": -7.3, "heating to 298 K": -1.9}, "PBE0-D3(BJ)_entropy_at_298_K_J_per_mol_K": 18, "ωB97M-V_Gibbs_energy_at_1_bar_kJ_per_mol": {"298 K": 29, "500 K": 24, "700 K": 19}, "D3(BJ)_dispersion's_part_of_PBE0's_value_kJ_per_mol": 7.6}, "barrier": {"path": "One step, in the reactant's spin, in which one molecule of the co-reactant binds to the centre, and passes a hydrogen to the leaving ligand's donor atom. No other mechanism was searched, and one may be faster. Any complex of the two reactants isn't calculated here. Where a Lewis acid meets a base such as NH3 or H2O, the barrier from their complex can be higher by 100 kJ/mol or more.", "search": "It's the lowest found in 16 tries with the learned potential OrbMol-v2, refined in PBE0-D3(BJ). It was followed downhill to both sides in PBE0-D3(BJ) too.", "check_against_measurements": "This kind of step is unchecked, as the check had no such case. A check on 9 measured activation energies (of β-hydride elimination from alkyls of B, Al and Ga, and of the decay of SiH4, Si2H6 and GeH4) missed its marks, as only 5 gave a saddle in PBE0. With ωB97M-V added for such saddles, 9 of the same cases give one, and ωB97M-V is off by a mean of 10 kJ/mol (6.3%), and most on Si2H6, whose saddle lies under its products. Its changes between like molecules are 83% off, and too few are clear for a verdict.", "from_the_separate_reactants_to_the_saddle_without_tunnelling": {"enthalpy_at_298_K_kJ_per_mol": {"ωB97M-V": 68.7, "PBE0-D3(BJ)": 65.7, "r²SCAN-D4": 49.1, "ωB97M(2)": 73.9, "CCSD(T)": 80.6}, "agreement": "The 5 values agree on its sign. They span 31 kJ/mol, or 46% of ωB97M-V's.", "its_parts_kJ_per_mol": {"ωB97M-V electronic energy": 79.1, "spin–orbit shift": 1.5, "PBE0-D3(BJ) zero-point energy": -7.2, "heating to 298 K": -4.7}, "PBE0-D3(BJ)_entropy_at_298_K_J_per_mol_K": -130, "ωB97M-V_Gibbs_energy_at_1_bar_kJ_per_mol": {"298 K": 107, "500 K": 135, "700 K": 162}, "D3(BJ)_dispersion's_part_of_PBE0's_value_kJ_per_mol": -4.0}, "saddle_in_PBE0-D3(BJ)": {"imaginary_wavenumber_cm⁻¹": 496, "breaking": [{"bond": "F–H", "length_Å": 1.172, "order": 0.34}, {"bond": "Sb–I", "length_Å": 3.27, "order": 0.28}], "forming": [{"bond": "I–H", "length_Å": 1.872, "order": 0.56}, {"bond": "Sb–F", "length_Å": 2.105, "order": 0.37}], "moving_hydrogen's_intrinsic_charge_e": 0.28, "centre's_intrinsic_charge_e": 0.88, "atoms_Å": "Sb 0.000 0.000 0.000; I 1.025 -2.892 -1.131; I -0.365 2.664 -0.472; I 1.942 0.161 1.847; F 1.322 0.017 -1.638; H 1.422 -1.149 -1.690"}}, "rates": {"method": "Transition-state theory for this one path, with no tunnelling or recrossing, for a free precursor molecule in 100 Pa of the co-reactant. It's capped where the step or its reverse would outrun the collisions of hard spheres 5 Å across. Where the two bind by over about 90 kJ/mol, most of the precursor can be held as their complex, and reacts more slowly than this. It's the forward rate alone, in the high-pressure limit, so a small molecule at a reactor's pressure can be far slower, and a surface far faster. The rates aren't checked against measurements, and an error of 10 kJ/mol changes one 8-fold at 300 °C. The methods share their entropies, whose error can be tenfold too, and isn't in the spread.", "200 °C": {"log10_of_the_rate_per_s": {"ωB97M-V": -4.5, "PBE0-D3(BJ)": -4.1, "r²SCAN-D4": -2.3, "ωB97M(2)": -5.0, "CCSD(T)": -5.8}, "spread_across_methods_in_powers_of_ten": 3.5, "in_ωB97M-V": {"set_by": "the saddle", "ΔH_kJ_per_mol": 68, "log10_of_the_prefactor_of_exp(−ΔH/RT)_per_s": 3.1}}, "300 °C": {"log10_of_the_rate_per_s": {"ωB97M-V": -3.1, "PBE0-D3(BJ)": -2.8, "r²SCAN-D4": -1.3, "ωB97M(2)": -3.6, "CCSD(T)": -4.2}, "spread_across_methods_in_powers_of_ten": 2.9, "in_ωB97M-V": {"set_by": "the saddle", "ΔH_kJ_per_mol": 69, "log10_of_the_prefactor_of_exp(−ΔH/RT)_per_s": 3.2}}, "400 °C": {"log10_of_the_rate_per_s": {"ωB97M-V": -2.1, "PBE0-D3(BJ)": -1.9, "r²SCAN-D4": -0.6, "ωB97M(2)": -2.5, "CCSD(T)": -3.1}, "spread_across_methods_in_powers_of_ten": 2.4, "in_ωB97M-V": {"set_by": "the saddle", "ΔH_kJ_per_mol": 69, "log10_of_the_prefactor_of_exp(−ΔH/RT)_per_s": 3.2}}}, "species": [{"species": "SbI3", "name": "antimony triiodide", "formula": "I3Sb", "spin": "singlet", "starts_relaxed": {"by the learned potential": 16, "by DFT, until clearly higher": 3}, "in_PBE0-D3(BJ)": {"bonds_to_the_centre": [{"ligand": "I", "count": 3, "distances_Å": {"Sb–I": 2.716}, "bond_order": 0.96, "relaxed_force_constant_N_per_m": 142, "ligand's_intrinsic_charge_e": -0.19}], "angles_degrees": {"I–Sb–I": [99]}, "centre's_charge_e": {"intrinsic": 0.58, "Bader": 0.99}, "dipole_moment_D": 1.47, "highest_filled_level_eV": -7.5, "orbital_gap_eV": 4.8, "zero_point_energy_kJ_per_mol": 4.7, "entropy_at_298_K_J_per_mol_K": 388, "strongest_harmonic_infrared_bands_[cm⁻¹,km/mol]": [[199, 66]], "atoms_Å": "Sb 0.000 0.000 0.000; I 2.210 -1.335 -0.842; I 1.096 2.445 0.441; I -0.116 -0.906 2.558"}}, {"species": "HF", "name": "hydrogen fluoride", "formula": "HF", "smiles": "F", "spin": "singlet"}, {"species": "SbFI2", "name": "fluorodiiodoantimony", "formula": "FI2Sb", "spin": "singlet", "starts_relaxed": {"by the learned potential": 16, "by DFT, until clearly higher": 3}, "in_PBE0-D3(BJ)": {"bonds_to_the_centre": [{"ligand": "F", "count": 1, "distances_Å": {"Sb–F": 1.909}, "bond_order": 0.61, "relaxed_force_constant_N_per_m": 362, "ligand's_intrinsic_charge_e": -0.59}, {"ligand": "I", "count": 2, "distances_Å": {"Sb–I": 2.704}, "bond_order": 1.0, "relaxed_force_constant_N_per_m": 149, "ligand's_intrinsic_charge_e": -0.2}], "angles_degrees": {"F–Sb–I": [96], "I–Sb–I": [100]}, "centre's_charge_e": {"intrinsic": 0.98, "Bader": 1.4}, "dipole_moment_D": 2.22, "highest_filled_level_eV": -7.79, "orbital_gap_eV": 5.33, "zero_point_energy_kJ_per_mol": 8.2, "entropy_at_298_K_J_per_mol_K": 373, "strongest_harmonic_infrared_bands_[cm⁻¹,km/mol]": [[136, 3], [209, 62], [613, 86]], "atoms_Å": "Sb 0.000 0.000 0.000; F 0.242 1.308 -1.369; I 1.667 1.141 1.798; I 1.656 -1.853 -1.064"}}, {"species": "HI", "name": "hydrogen iodide", "formula": "HI", "smiles": "I", "spin": "singlet"}], "run_times": ["search over shapes, conformers and spins, with the learned potential OrbMol-v2, 4 runs (2 to 4 atoms): 10 to 18 s each on 4 vCPUs (AMD EPYC).", "PBE0-D3(BJ) relaxations and vibrations, in the DFT code, 4 runs (2 to 4 atoms): 4 to 647 s each on 4 vCPUs (AMD EPYC).", "single points in four functionals, with PBE0's charges and bond orders, in the DFT code, 4 runs (2 to 4 atoms): 8 to 153 s each on 4 vCPUs (AMD EPYC).", "PBE0 single points without and with spin–orbit coupling, in the DFT code, 5 runs (2 to 6 atoms): 3 to 16 s each on 4 vCPUs (AMD EPYC).", "CCSD(T) in a triple-zeta basis, and MP2 in a quadruple-zeta one, in the DFT code, 3 runs (4 to 6 atoms): 19 to 74 s each on 16 vCPUs (AMD EPYC).", "CCSD(T) in a triple-zeta basis, and MP2 in a quadruple-zeta one, in the DFT code, 2 runs (2 atoms): 3 s each on 4 vCPUs (AMD EPYC).", "search for the saddle point, with the learned potential OrbMol-v2 (6 atoms): 59 s on 4 vCPUs (AMD EPYC).", "PBE0-D3(BJ) saddle search and vibrations, in the DFT code (6 atoms): 901 s on 8 vCPUs (AMD EPYC).", "single points in four functionals, with PBE0's charges and bond orders, in the DFT code (6 atoms): 136 s on 8 vCPUs (AMD EPYC)."]}